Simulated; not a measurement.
{"formula": "MgBeH4", "space_group": "I4_1/amd", "property": "electric field gradients and quadrupole couplings", "method": {"name": "r²SCAN", "program": "dft", "known_error": "In our tests on 74 crystals, 83 quadrupole couplings of various elements lay typically 10% from the measured ones, and within 25% four times in five, though small ones can be far off."}, "notes": ["The gradients are for atoms at rest. Vzz is the tensor's principal value of largest size. A coupling is the size of eQVzz/h, for the isotope's tabulated quadrupole moment Q (Stone, IAEA, INDC(NDS)-0833, 2021).", "Our tests had no ²H.", "The remaining notes are on the crystal's structure and ground state.", "The gap in r²SCAN is typically 20 to 30% too narrow, by our tests."], "caution": "The crystal's structure or ground state is in some doubt; see the notes after the results.", "structure": {"origin_choice": 2, "cell": {"a": 6.111, "c": 5.27}, "sites": [["Mg", "4a", 0, 0.75, 0.125], ["Be", "4b", 0, 0.25, 0.375], ["H", "16h", 0, 0.0688, 0.2033]], "relaxed_in": "r²SCAN", "starting_structure": "a calculated one from the Alexandria database"}, "values": {"sites": {"Mg": {"Vzz_1e21_V_per_m2": -0.76, "asymmetry": 0.0, "Vzz_axis": "along c", "isotope": "25Mg", "quadrupole_coupling_size_MHz": 3.66, "highest_NQR_line_MHz": 1.1}, "Be": {"Vzz_1e21_V_per_m2": -0.179, "asymmetry": 0.0, "isotope": "9Be", "quadrupole_coupling_size_MHz": 0.228, "highest_NQR_line_MHz": 0.114}, "H": {"Vzz_1e21_V_per_m2": 1.05, "asymmetry": 0.43, "isotope": "2H", "quadrupole_coupling_size_MHz": 0.073, "highest_NQR_line_MHz": 0.062}}}, "ground_state": {"method": "r²SCAN", "program": "dft", "energy_above_hull_meV_per_atom": 7, "magnetic_order": "none"}, "notes_on_the_results": {"notes": ["The remaining notes are on the crystal's structure and ground state.", "The crystal lies 7 meV per atom above another structure of this formula, one from our own calculations in space group Pnma."]}, "run_times": {"this_property": ["r²SCAN single point with electric field gradients (12 atoms, 360 k-points): 5 s on 4 vCPUs (Intel Xeon)."]}}